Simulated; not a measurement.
{"formula": "HgC3NH4Br2", "space_group": "P-1", "property": "electric field gradients and quadrupole couplings", "method": {"name": "r²SCAN+rVV10", "program": "dft", "known_error": "These runs use's own PAW data, which differ from the ground state's."}, "notes": ["The gradients are for atoms at rest. Vzz is the tensor's principal value of largest size. A coupling is the size of eQVzz/h, for the isotope's tabulated quadrupole moment Q (Stone, IAEA, INDC(NDS)-0833, 2021). A site's number counts its element's sites in the structure's order.", "Spin–orbit coupling is left out, which can move the gradients at and beside Hg. In our tests it moved some heavy elements' by next to nothing, and Bi's in Bi₂Se₃ by over half.", "We haven't compared a gradient at Hg with measurement, so the known error doesn't cover it.", "Our tests had no ²H, and no ¹⁴N in a molecule. Where water or a CH₃, NH₃ or NH₄ group turns, a measured coupling is an average, and can be far smaller.", "The remaining notes are on the crystal's structure and ground state.", "In a crystal of molecules, the gap in r²SCAN+rVV10 was typically 35 to 45% narrower than by G₀W₀ in our tests."], "structure": {"cell": {"a": 3.994, "b": 9.102, "c": 9.889, "alpha": 100.59, "beta": 98.22, "gamma": 108.29}, "sites": [["N", "2i", -0.0519, 0.1078, 0.1049], ["H", "2i", 0.0228, 0.8977, 0.3159], ["H", "2i", 0.0634, 0.2667, 0.979], ["H", "2i", 0.4202, 0.2024, 0.7817], ["H", "2i", 0.2831, -0.002, 0.6914], ["Hg", "2i", 0.1205, 0.3577, 0.3082], ["C", "2i", 0.09, 0.0396, 0.8803], ["C", "2i", 0.0348, 0.1464, 0.9878], ["C", "2i", 0.1991, 0.0875, 0.7523], ["Br", "2i", 0.2244, 0.5124, 0.8313], ["Br", "2i", 0.4802, 0.727, 0.5251]], "relaxed_in": "r²SCAN+rVV10", "starting_structure": "a measured one from the Crystallography Open Database"}, "values": {"sites": {"N": {"Vzz_1e21_V_per_m2": -8.34, "asymmetry": 0.46, "isotope": "14N", "quadrupole_coupling_size_MHz": 4.12, "highest_NQR_line_MHz": 3.56}, "H1": {"Vzz_1e21_V_per_m2": 2.67, "asymmetry": 0.04, "isotope": "2H", "quadrupole_coupling_size_MHz": 0.184, "highest_NQR_line_MHz": 0.14}, "H2": {"Vzz_1e21_V_per_m2": 2.6, "asymmetry": 0.09, "isotope": "2H", "quadrupole_coupling_size_MHz": 0.18, "highest_NQR_line_MHz": 0.139}, "H3": {"Vzz_1e21_V_per_m2": 2.64, "asymmetry": 0.04, "isotope": "2H", "quadrupole_coupling_size_MHz": 0.182, "highest_NQR_line_MHz": 0.139}, "H4": {"Vzz_1e21_V_per_m2": 2.67, "asymmetry": 0.04, "isotope": "2H", "quadrupole_coupling_size_MHz": 0.185, "highest_NQR_line_MHz": 0.14}, "Hg": {"Vzz_1e21_V_per_m2": -39.7, "asymmetry": 0.29, "Vzz_axis": "towards a neighbouring Br", "isotope": "201Hg", "quadrupole_coupling_size_MHz": 371, "highest_NQR_line_MHz": 188}, "C1": {"Vzz_1e21_V_per_m2": 3.17, "asymmetry": 0.61}, "C2": {"Vzz_1e21_V_per_m2": 3.19, "asymmetry": 0.65}, "C3": {"Vzz_1e21_V_per_m2": 1.02, "asymmetry": 0.4}, "Br1": {"Vzz_1e21_V_per_m2": 40.8, "asymmetry": 0.27, "isotope": "79Br", "quadrupole_coupling_size_MHz": 304, "highest_NQR_line_MHz": 154}, "Br2": {"Vzz_1e21_V_per_m2": 37.4, "asymmetry": 0.17, "isotope": "79Br", "quadrupole_coupling_size_MHz": 279, "highest_NQR_line_MHz": 140}}}, "ground_state": {"method": "r²SCAN+rVV10", "program": "dft", "energy_above_hull_meV_per_atom": 213, "magnetic_order": "none"}, "run_times": {"this_property": ["r²SCAN+rVV10 single point with electric field gradients (22 atoms, 144 k-points): 41 s on 4 vCPUs (Intel Xeon)."]}}